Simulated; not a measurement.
{"formula": "Cu2HgSiTe3S", "space_group": "Cm", "property": "point defect", "of": {"defect": "Hg vacancy"}, "method": {"name": "DD-RSH-CAM supercell at one k-point, with the atoms held where r²SCAN+rVV10 left them after a search in PBEsol, and corrected for its size", "program": "VASP 6.6.1, with our DFT code for the band gap and the permittivities, and pydefect 0.10.1 for the correction"}, "notes": ["Those differ slightly, which adds to the error of any difference between the runs, and can by itself fail a check.", "At a charge of 0 or above, the vacancy's holes can bond the anions around it in many ways. So further starting structures brought those anions together, or moved one towards the empty site. The most promising new structures, if any, were also relaxed in r²SCAN+rVV10, and count where it finds them clearly lower. A still lower one isn't ruled out.", "The remaining notes are on the crystal's structure and ground state.", "r²SCAN+rVV10 puts Cu's and Ag's filled d levels too high, so such a compound's gap is typically 0.6 to 1.1 eV too narrow, and can close."], "caution": "Some of these results are doubtful; see the notes after them.", "values": {"host_band_gap_eV": 0.97, "further_charges_may_be_stable": true}, "structure": {"cell": {"a": 8.411, "b": 8.466, "c": 7.002, "beta": 125.91}, "sites": [["Cu", "4b", 0, 0.2233, 0], ["Hg", "2a", 0.5018, 0, 0.4775], ["Si", "2a", 0.0093, 0, 0.455], ["Te", "2a", 0.6353, 0, 0.1895], ["Te", "4b", 0.1296, 0.2261, 0.7465], ["S", "2a", 0.0992, 0, 0.2227]], "relaxed_in": "r²SCAN+rVV10", "starting_structure": "a calculated one from the Open Quantum Materials Database"}, "ground_state": {"method": "r²SCAN+rVV10", "program": "our DFT code", "energy_above_hull_meV_per_atom": 45, "magnetic_order": "none"}, "notes_on_the_results": {"notes": ["Charges from +2 to −2 were calculated, in a supercell of 48 atoms whose images lie 11.0 Å apart. There, at one mean-value k-point, away from Γ, VASP relaxed 25 defect structures with PBEsol, and then, with r²SCAN+rVV10, the best at each charge that the defect held. A relaxation stops, often at its first step in the second functional, once it is predicted to gain under 4 meV more in the first or 8 meV in the second, and that gain is counted. One that runs out of steps may have up to 50 meV left. The size correction (after Kumagai and Oba) uses a static permittivity of 12.1 to 16.6 by axis, from our DFT code's perturbation theory with r²SCAN. That functional gives this crystal a direct gap of only 0.38 eV, so the permittivity is a rough one, from a coarse k-mesh that avoids the points of high symmetry.", "VASP then ran DD-RSH-CAM on three of the defect's structures and on the perfect cell, with the atoms held. Those are the states that were stable in r²SCAN or might become so, and the hybrid hasn't tested any other charge. The valence-band top is the perfect cell's highest level, moved by r²SCAN's step from its k-point to the true top, and the gap of 1.0 eV is DD-RSH-CAM's by our DFT code. These values leave out spin–orbit coupling, which narrows the ground state's gap by 0.06 eV. DD-RSH-CAM's share of exact exchange falls from 100% at short range to 8% at long range, which is the inverse of the crystal's electronic permittivity, and is half way between at 0.4 Å. In our tests DD-RSH-CAM gives Cu₂O its measured gap, but makes those of CuCl, CuBr and CuI 0.5 to 0.8 eV too wide.", "A carrier is widely spread in the hybrid. In so small a cell its exchange with itself and the size correction then make its level too deep, so that isn't settled. In our tests such acceptors came out 0.15 to 0.35 eV deeper than measured.", "As the Fermi level rises through the gap, the defect's charge goes from 0 to −1, then −2. (0/−1) isn't settled: at a charge of 0, a further hole may well be held like the one before it, but this method can't show by how much. (−1/−2) isn't settled, and came out 0.37 eV above the valence-band top and 0.59 eV below the conduction-band bottom. It isn't known whether the defect can turn positive.", "Counting from the valence-band top, the study from r²SCAN+rVV10's energies, in HSE06's gap of 0.8 eV, has (0/−1) shallow, about 0.021 eV from the valence-band top by a hydrogen-like model; (−1/−2) shallow, about 0.085 eV from the valence-band top by a hydrogen-like model.", "At a charge of −2, its nearest S (at first 2.75 Å away) moves about 0.05 Å inwards, and its 3 nearest Te (at first 2.78 to 2.83 Å away) move about 0.3 Å inwards. At a charge of −1, with one unpaired electron and 43% of the atoms' spin on two Te, its nearest S (at first 2.75 Å away) moves about 0.05 Å inwards, and its 3 nearest Te (at first 2.78 to 2.83 Å away) move about 0.3 Å inwards.", "At a charge of −1 a carrier has a wide orbital, which in so small a cell gains up to 0.15 eV too much by exchange with itself, so it may be bound that much less.", "These further numbers aren't settled. By DD-RSH-CAM's own states, at 0, −1 and −2, (0/−1) lies 0.01 eV inside the valence band. The energy of so spread a hole depends on the cell. At its one k-point, the perfect crystal's highest filled level lies 0.39 eV below the valence-band top, and the hole gains up to 0.15 eV by exchange with itself."], "on_the_method": {"known_error": "This sort of defect wasn't checked systematically, but donors' levels deeper than 0.1 eV were 0.4 eV from measured ones on average, and anion vacancies' 0.2 eV."}}, "run_times": {"this_property": ["Our DFT code, r²SCAN DFPT permittivity and Born charges with their ground state (8 atoms, 200 k-points, further k-points of its own for the field's response): 2.5 min on 16 vCPUs (AMD EPYC).", "Our DFT code, RPA@r²SCAN dielectric matrix at one q-point with its ground state (8 atoms, 4 k-points, 842 empty bands, 150 eV screening cutoff): 43 s on 16 vCPUs (AMD EPYC).", "Our DFT code, DD-RSH-CAM single point, 2 runs (8 atoms, 75 k-points): 56 s to 1.8 min each on 16 vCPUs.", "Our DFT code, DD-RSH-CAM's screened stand-in single point with band energies (8 atoms, 75 k-points, bands at 2 k-points): 84 s on 16 vCPUs (AMD EPYC).", "Our DFT code, r²SCAN single point, 2 runs (8 atoms): 10 s (48 k-points) and 29 s (200 k-points) on 4 vCPUs (AMD EPYC).", "Our DFT code, r²SCAN single point with band energies (8 atoms, 120 k-points, bands at 172 k-points): 16 s on 16 vCPUs (AMD EPYC).", "Our DFT code, r²SCAN single point with band energies (8 atoms, 120 k-points, bands at 10 k-points): 18 s on 4 vCPUs (AMD EPYC).", "Our DFT code, HSE06 single point with band energies, 2 runs (8 atoms, 75 k-points): 2.0 min (bands at 2 k-points) and 2.6 min (bands at 5 k-points) on 16 vCPUs (AMD EPYC).", "Our DFT code, HSE06 single point (8 atoms, 75 k-points): 38 s on 16 vCPUs (AMD EPYC).", "Our DFT code, r²SCAN single point with band energies (8 atoms, 100 k-points, bands at 4 k-points): 21 s on 4 vCPUs (Intel Xeon Platinum 8488C).", "Our DFT code, r²SCAN DFPT permittivity and Born charges with their ground state (8 atoms, 45 k-points): 9.5 min on 4 vCPUs (Intel Xeon 6975P-C).", "Our DFT code, r²SCAN DFPT Γ-point phonons with their ground state (8 atoms, 45 k-points): 36 min on 4 vCPUs (AMD EPYC 9R45).", "pydefect, finite-size charge corrections, 19 runs: 2 to 3 s each on 4 vCPUs, summing to 44 s.", "Its runs, timed or not, include those on the perfect crystal, and the semilocal search for the defect's structures."]}}